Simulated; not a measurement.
{"formula": "HoMn6Sn6", "space_group": "P6/mmm", "property": "shifts of the vibrations at Γ with pressure", "method": {"name": "harmonic modes at Γ, from force constants by displacements in r²SCAN, in cells with 2% less and more volume, with the shape and atoms relaxed, in the same magnetic order", "program": "Our DFT code, with our own scripts for the modes and their slopes", "known_error": "In our only test on a metal, Sb, the slope was nearly twice the measured one, while in 14 insulators without moments, half of 62 measured slopes, all under 10 cm⁻¹ per GPa, were met within 0.4."}, "notes": ["A Grüneisen parameter is −d ln ν/d ln V, and a slope is that times the frequency over the bulk modulus, both at zero pressure and 0 K.", "In our tests, two codes' Grüneisen parameters differed by up to 0.15 for lines above 170 cm⁻¹, and mostly by up to 0.4 for those from 90 to 150, and none under 90 was compared. For a line near 90 cm⁻¹ that pressure softens fast, they were −5.9 and −4.4.", "In our tests on 20 non-magnetic metals in r²SCAN, 1.5 times the k-points along each axis changed the highest line's Grüneisen parameter by 3% or less in 18, and by 10 and 14% in the other two.", "The magnetic order lowers the symmetry, and so splits some lines. Their means are given.", "The k-points can move a metal's low modes far: in our tests a denser mesh raised one by half in one metal, and made a large imaginary one real in another.", "Our tests of these vibrations against measurement had no crystal with a partly filled 4f shell in the core.", "The values leave out spin–orbit coupling.", "The remaining notes are on the crystal's structure and ground state.", "Ho is calculated as trivalent, with its 4f electrons held in the core, so their moment and levels are left out. Its PAW file is pslibrary's, regenerated with an added f projector that was set by agreement with VASP.", "The ground state's values with spin–orbit coupling are our DFT code's without it, plus the changes that VASP finds in r²SCAN, since our DFT code can't add it with our PAW files that hold 4f electrons in the core.", "r²SCAN can give a metal moments that are too large, or that the real one lacks, and can choose the wrong order.", "r²SCAN's large moments on Mn made several metals' volumes over 5% too large in our tests."], "caution": "Some of these results are doubtful; see the notes after them.", "values": {"highest_mode_slope_cm-1_per_GPa": 6.2, "highest_mode_gruneisen_parameter": 1.56, "least_gruneisen_parameter_of_modes_from_50_cm-1": 1.1, "modes": [{"frequency_cm-1": 57, "symmetry": "A2u", "allowed_in": "infrared", "gruneisen_parameter": 1.4, "slope_cm-1_per_GPa": 1.3, "kinetic_energy_and_motion": "Sn 44%, Ho 43%"}, {"frequency_cm-1": 61, "symmetry": "E1u", "allowed_in": "infrared", "gruneisen_parameter": 1.6, "slope_cm-1_per_GPa": 1.6, "kinetic_energy_and_motion": "Sn 55%, Ho 43%"}, {"frequency_cm-1": 80, "symmetry": "E1g", "allowed_in": "Raman", "gruneisen_parameter": 1.4, "slope_cm-1_per_GPa": 1.7, "kinetic_energy_and_motion": "Sn 69%, Mn 31%"}, {"frequency_cm-1": 92, "symmetry": "E1u", "allowed_in": "infrared", "gruneisen_parameter": 1.9, "slope_cm-1_per_GPa": 2.7, "kinetic_energy_and_motion": "Sn 87%"}, {"frequency_cm-1": 95, "symmetry": "E2g", "allowed_in": "Raman", "gruneisen_parameter": 2.7, "slope_cm-1_per_GPa": 4.0, "kinetic_energy_and_motion": "Sn 83%, Mn 17%"}, {"frequency_cm-1": 120, "symmetry": "E2g", "allowed_in": "Raman", "gruneisen_parameter": 2.2, "slope_cm-1_per_GPa": 4.2, "kinetic_energy_and_motion": "Sn 97%"}, {"frequency_cm-1": 124, "symmetry": "B1g", "allowed_in": "neither Raman nor infrared", "gruneisen_parameter": 1.3, "slope_cm-1_per_GPa": 2.5, "kinetic_energy_and_motion": "Sn 80%, Mn 20%"}, {"frequency_cm-1": 124, "symmetry": "E1u", "allowed_in": "infrared", "gruneisen_parameter": 2.0, "slope_cm-1_per_GPa": 3.9, "kinetic_energy_and_motion": "Sn 52%, Ho 41%"}, {"frequency_cm-1": 134, "symmetry": "A2u", "allowed_in": "infrared", "gruneisen_parameter": 1.6, "slope_cm-1_per_GPa": 3.3, "kinetic_energy_and_motion": "Sn 79%, Ho 20%"}, {"frequency_cm-1": 140, "symmetry": "A2u", "allowed_in": "infrared", "gruneisen_parameter": 1.5, "slope_cm-1_per_GPa": 3.3, "kinetic_energy_and_motion": "Sn 77%, Ho 23%"}, {"frequency_cm-1": 143, "symmetry": "E1g", "allowed_in": "Raman", "gruneisen_parameter": 2.1, "slope_cm-1_per_GPa": 4.8, "kinetic_energy_and_motion": "Mn 73%, Sn 27%"}, {"frequency_cm-1": 144, "symmetry": "B2g", "allowed_in": "neither Raman nor infrared", "gruneisen_parameter": 2.7, "slope_cm-1_per_GPa": 6.1, "kinetic_energy_and_motion": "Mn 100%"}, {"frequency_cm-1": 147, "symmetry": "B1u", "allowed_in": "neither Raman nor infrared", "gruneisen_parameter": 2.6, "slope_cm-1_per_GPa": 6.0, "kinetic_energy_and_motion": "Mn 100%"}, {"frequency_cm-1": 149, "symmetry": "E1u", "allowed_in": "infrared", "gruneisen_parameter": 2.0, "slope_cm-1_per_GPa": 4.8, "kinetic_energy_and_motion": "Mn 61%, Sn 39%"}, {"frequency_cm-1": 150, "symmetry": "B1g", "allowed_in": "neither Raman nor infrared", "gruneisen_parameter": 1.4, "slope_cm-1_per_GPa": 3.4, "kinetic_energy_and_motion": "Sn 99%"}, {"frequency_cm-1": 158, "symmetry": "A1g", "allowed_in": "Raman", "gruneisen_parameter": 1.1, "slope_cm-1_per_GPa": 2.7, "kinetic_energy_and_motion": "Sn 97%"}, {"frequency_cm-1": 179, "symmetry": "E2u", "allowed_in": "neither Raman nor infrared", "gruneisen_parameter": 1.94, "slope_cm-1_per_GPa": 5.5, "kinetic_energy_and_motion": "Mn 100%"}, {"frequency_cm-1": 189, "symmetry": "A1g", "allowed_in": "Raman", "gruneisen_parameter": 1.72, "slope_cm-1_per_GPa": 5.1, "kinetic_energy_and_motion": "Mn 97%"}, {"frequency_cm-1": 191, "symmetry": "E1g", "allowed_in": "Raman", "gruneisen_parameter": 2.06, "slope_cm-1_per_GPa": 6.2, "kinetic_energy_and_motion": "Mn 97%"}, {"frequency_cm-1": 195, "symmetry": "E1u", "allowed_in": "infrared", "gruneisen_parameter": 1.96, "slope_cm-1_per_GPa": 6.0, "kinetic_energy_and_motion": "Mn 92%"}, {"frequency_cm-1": 211, "symmetry": "E2g", "allowed_in": "Raman", "gruneisen_parameter": 1.79, "slope_cm-1_per_GPa": 5.9, "kinetic_energy_and_motion": "Mn 81%, Sn 19%"}, {"frequency_cm-1": 230, "symmetry": "B2u", "allowed_in": "neither Raman nor infrared", "gruneisen_parameter": 1.57, "slope_cm-1_per_GPa": 5.7, "kinetic_energy_and_motion": "Mn 100%"}, {"frequency_cm-1": 234, "symmetry": "A2u", "allowed_in": "infrared", "gruneisen_parameter": 1.49, "slope_cm-1_per_GPa": 5.5, "kinetic_energy_and_motion": "Mn 59%, Sn 41%"}, {"frequency_cm-1": 253, "symmetry": "B1g", "allowed_in": "neither Raman nor infrared", "gruneisen_parameter": 1.56, "slope_cm-1_per_GPa": 6.2, "kinetic_energy_and_motion": "Mn 80%, Sn 20%"}], "bulk_modulus_GPa": 63, "percent_change_of_axes_for_1_percent_of_volume": {"a": 0.39, "c": 0.22}}, "structure": {"cell": {"a": 5.64, "c": 9.074}, "sites": [["Ho", "1a", 0, 0, 0], ["Mn", "6i", 0.5, 0, 0.2469], ["Sn", "2c", "1/3", "2/3", 0], ["Sn", "2d", "1/3", "2/3", 0.5], ["Sn", "2e", 0, 0, 0.338]], "relaxed_in": "r²SCAN", "starting_structure": "a calculated one from the Materials Project"}, "ground_state": {"method": "r²SCAN", "program": "our DFT code", "energy_above_hull_meV_per_atom": 2, "magnetic_order_without_4f_moments": "antiferromagnetic", "kind_of_order_is_decided_in_this_method": false}, "notes_on_the_results": {"notes": ["If it's really a metal, free electrons largely hide the infrared lines.", "A separate calculation of its harmonic spectrum, by frozen waves, found no imaginary mode at its own wavevectors.", "The remaining notes are on the crystal's structure and ground state.", "The magnetic order is undecided, since the lowest states are too close to rank with confidence.", "In its magnetic order, a distortion strains the crystal by up to 0.5% and shifts atoms by up to 0.03 Å, which is averaged out in the structure that is given."]}, "run_times": {"this_property": ["Our DFT code, r²SCAN relaxation in a fixed cell, 7 runs (26 atoms, 200 k-points, spin-polarised): from 95 s (3 steps) to 2.6 min (4 steps) on 16 vCPUs (AMD EPYC), summing to 14 min.", "Our DFT code, r²SCAN finite-difference Γ-point phonons with their ground state (26 atoms, 200 k-points, spin-polarised): 6.7 h on 16 vCPUs (Intel Xeon).", "Our DFT code, r²SCAN finite-difference Γ-point phonons with their ground state, 2 runs (26 atoms, 200 k-points, spin-polarised): 3.0 to 3.9 h each on 32 vCPUs (Intel Xeon).", "Together these used 330 vCPU-hours."]}}